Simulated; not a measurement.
{"formula": "Sr6La4Zn3Ru2O20", "space_group": "P1", "property": "Mössbauer parameters", "of": {"nucleus": "99Ru"}, "method": {"name": "r²SCAN", "program": "dft", "known_error": "In our tests its isomer shifts missed 11 measured ones by 0.06 mm/s on average, of a range of 1.9."}, "notes": ["The parameters are for atoms at rest. Velocities are for the γ ray of 89.4 keV. The coupling is eQVzz, for the excited level's tabulated quadrupole moment Q of +231 mb (Stone, IAEA, INDC(NDS)-0833, 2021). A site's number counts its element's sites in the structure's order.", "The hyperfine field rests on the calculated magnetic order, leaves out its orbital and dipolar parts, which can be as large, and isn't given as a value. In our tests on two oxides, with parallel spins, it was 0.9 and 2.9 times the measured one.", "The isomer shift is against Ru metal, from the density at the nucleus by a straight line that is fitted to the measured shifts of 11 sites. Four of those are complex ions, which we calculated in salts of our own choice. We haven't compared this nucleus's calculated couplings with measured ones.", "The gradients are those of the magnetic state, whose order, uneven filling of the orbitals or slight distortion can give a site a gradient or an asymmetry that the structure's symmetry forbids.", "The gradient at Ru depends on how its open d shell is filled, which spin–orbit coupling, left out here, can change. In our tests on four salts of Fe with nearly degenerate d orbitals, the splittings were mostly 1.6 to 3 times too large.", "The remaining notes are on the crystal's structure and ground state.", "r²SCAN can choose the wrong magnetic order, or give one to a crystal that really has none."], "caution": "The crystal's structure or ground state is in some doubt; see the notes after the results.", "values": {"sites": {"Ru1": {"isomer_shift_mm_per_s": 0.06, "quadrupole_coupling_mm_per_s": 0.6, "Vzz_1e21_V_per_m2": 7.81, "asymmetry": 0.08, "Vzz_axis": "towards a neighbouring O", "contact_hyperfine_field_T": null}, "Ru2": {"isomer_shift_mm_per_s": 0.07, "quadrupole_coupling_mm_per_s": 0.5, "Vzz_1e21_V_per_m2": 6.41, "asymmetry": 0.09, "Vzz_axis": "towards a neighbouring O", "contact_hyperfine_field_T": null}}, "mean_isomer_shift_mm_per_s": 0.07}, "structure": {"cell": {"a": 5.551, "b": 6.896, "c": 14.157, "alpha": 85.42, "beta": 78.75, "gamma": 66.28}, "sites": [["Sr", "1a", 0, 0, 0], ["Sr", "1a", 0.0866, 0.4324, 0.3944], ["Sr", "1a", 0.4896, 0.4297, 0.5932], ["Sr", "1a", 0.6025, 0.0023, 0.7914], ["Sr", "1a", 0.7994, 0.0045, 0.3945], ["Sr", "1a", 0.8858, 0.4328, 0.8], ["La", "1a", 0.222, 0.0034, 0.5959], ["La", "1a", 0.2641, 0.4437, 0.0023], ["La", "1a", 0.4137, 0.9988, 0.1849], ["La", "1a", 0.6932, 0.4404, 0.1866], ["Zn", "1a", 0.0357, 0.7354, 0.1951], ["Zn", "1a", 0.6402, 0.724, 0.9943], ["Zn", "1a", 0.8508, 0.7067, 0.595], ["Ru", "1a", 0.245, 0.7158, 0.795], ["Ru", "1a", 0.4433, 0.7174, 0.3949], ["O", "1a", 0.022, 0.3619, 0.5877], ["O", "1a", 0.0572, 0.7109, 0.6954], ["O", "1a", 0.097, 0.0357, 0.7825], ["O", "1a", 0.1475, 0.7285, 0.4934], ["O", "1a", 0.2044, 0.3588, 0.19], ["O", "1a", 0.2496, 0.7179, 0.2959], ["O", "1a", 0.2894, 0.036, 0.3944], ["O", "1a", 0.3492, 0.7098, 0.0975], ["O", "1a", 0.3917, 0.4, 0.8066], ["O", "1a", 0.4326, 0.726, 0.8935], ["O", "1a", 0.4612, 0.0803, 0.0083], ["O", "1a", 0.5475, 0.6996, 0.6983], ["O", "1a", 0.5983, 0.4017, 0.3933], ["O", "1a", 0.6389, 0.0506, 0.5995], ["O", "1a", 0.6409, 0.7175, 0.4915], ["O", "1a", 0.7365, 0.7145, 0.2959], ["O", "1a", 0.8469, 0.0766, 0.1982], ["O", "1a", 0.8414, 0.7188, 0.0968], ["O", "1a", 0.8379, 0.3792, -0.0015], ["O", "1a", 0.9411, 0.7335, 0.891]], "relaxed_in": "r²SCAN", "starting_structure": "a calculated one from the Materials Project"}, "ground_state": {"method": "r²SCAN", "program": "dft", "energy_above_hull_meV_per_atom": 10, "magnetic_order": "antiferromagnetic"}, "notes_on_the_results": {"notes": ["At Ru1 the calculation gives a contact hyperfine field of size 49.1 T.", "At Ru2 the calculation gives a contact hyperfine field of size 49.2 T.", "By Löwdin's projections, Ru1's d orbitals hold 5.99 electrons, and dxy + dx²−y² − (dxz + dyz)/2 − dz² is 0.00, with z along the axis of Vzz; Ru2's d orbitals hold 5.99 electrons, and dxy + dx²−y² − (dxz + dyz)/2 − dz² is −0.01, with z along the axis of Vzz. These counts move charge from anions to cations, so they compare only between sites with like neighbours, and to about 0.03 electron. A positive imbalance makes Vzz more positive, but uneven p orbitals, which aren't counted, often outweigh it.", "The remaining notes are on the crystal's structure and ground state.", "Without a U, the gap in r²SCAN of a compound with moments on an open d shell can be several times too narrow.", "The ground state leaves out spin–orbit coupling, which is strong on Ru, and can change or remove the moments, and with them the order and any gap."]}, "run_times": {"this_property": ["r²SCAN single point with electric field gradients (70 atoms, 48 k-points, spin-polarised): 7.2 min on 16 vCPUs (AMD EPYC).", "r²SCAN single point (70 atoms, 48 k-points, spin-polarised): 7.0 min on 16 vCPUs (AMD EPYC).", "Together these used 3.8 vCPU-hours."]}}